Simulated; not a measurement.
{"formula": "Na2CeUS4", "space_group": "P2/m", "property": "Bader charges", "method": {"name": "r²SCAN, with Bader's analysis of the density", "program": "our DFT code", "known_error": "In our tests on over 100 crystals, our DFT code's and VASP's mean charges of an element differed by 0.01 e in the median, and by about 0.3 e at most, in perchlorates, where our DFT code's match a calculation with all the electrons."}, "notes": ["A Bader charge is not an oxidation state: in a salt it's usually smaller, and in an alloy it also counts how the atoms share the space.", "Our own script averages the atoms' charges, and gives any maximum of the density on a bond between two like atoms of a non-metal or metalloid to those atoms.", "The values leave out spin–orbit coupling.", "The remaining notes are on the crystal's structure and ground state.", "r²SCAN leaves the 4f electron of trivalent Ce at the Fermi level, which can make an insulator a metal. A partly filled 4f shell has several states in r²SCAN, and a calculation can end in one that is up to 0.1 eV per atom above the lowest.", "A partly filled 5f shell has several states in r²SCAN, and a calculation can end in one that is up to 0.1 eV per atom above the lowest, with another gap and another ranking of the magnetic orders.", "The ground state's moments on uranium are the spins alone, without the orbital moments that spin–orbit coupling brings. The real moments on uranium, and their order, may be quite different, or they may vanish.", "r²SCAN puts the filled 5f levels of uranium too high and the empty ones too low, so the real gap may be much wider than r²SCAN's.", "r²SCAN can choose the wrong magnetic order, or give one to a crystal that really has none."], "caution": "The crystal's structure or ground state is in some doubt; see the notes after the results.", "structure": {"cell": {"a": 7.157, "b": 4.127, "c": 7.05, "beta": 109.7}, "sites": [["Na", "1a", 0, 0, 0], ["Na", "1e", 0.5, 0.5, 0], ["Ce", "1f", 0, 0.5, 0.5], ["U", "1g", 0.5, 0, 0.5], ["S", "2m", 0.2496, 0, 0.7355], ["S", "2n", 0.2593, 0.5, 0.2661]], "relaxed_in": "r²SCAN", "starting_structure": "a calculated one from the Alexandria database"}, "values": {"mean_charges_e": {"Na": 0.87, "Ce": 1.84, "U": 1.94, "S": -1.38}, "mean_basin_volumes_Å3": {"Na": 9.6, "Ce": 20.4, "U": 21.4, "S": 33.7}}, "ground_state": {"method": "r²SCAN", "program": "our DFT code", "energy_above_hull_meV_per_atom": 0, "magnetic_order": "ferromagnetic", "kind_of_order_is_decided_in_this_method": false}, "notes_on_the_results": {"notes": ["The remaining notes are on the crystal's structure and ground state.", "The magnetic order is undecided, since an order that lay near or below parallel spins in rougher runs has no final run on this structure."]}, "run_times": {"this_property": ["Our DFT code, r²SCAN single point with Bader charges (16 atoms, 216 k-points, spin-polarised): 77 min on 16 vCPUs (Intel Xeon)."]}}